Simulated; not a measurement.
{"title": "F* + H* → HF(g), at two neighbouring top atoms (C–F and C–H) on otherwise H-covered diamond(111)", "sort": "recombinative desorption", "process": "epitaxy on diamond from the vapour, or its doping, pretreatment or contamination", "equation": "F* + H* → HF(g)", "surface": "H-covered diamond(111): unreconstructed. Each dangling bond bears H, except at the reacting site. The site is two neighbouring top atoms (C and C), of which the first bears F and the second H. In the equation, * marks a group on the surface.", "series": [{"series": "recombinative desorption, as the reaction changes (crystal: diamond; face: (111); cover of the other sites: H; site: two neighbouring top atoms)", "what_changes": "the reaction", "here": "F* + H* → HF(g), at two neighbouring top atoms (C–F and C–H)"}, {"series": "recombinative desorption, as the crystal changes (reaction: F* + H* → HF(g); face: (111); cover of the other sites: H; site: two neighbouring top atoms)", "what_changes": "the crystal", "here": "diamond, at two neighbouring top atoms (C–F and C–H)"}, {"series": "recombinative desorption, as the face changes (reaction: F* + H* → HF(g); crystal: diamond; cover of the other sites: H)", "what_changes": "the face", "here": "(111), at two neighbouring top atoms (C–F and C–H)"}], "method": {"slab": "The slab has 6 atomic layers, and was built at the bulk's r²SCAN+rVV10 lattice constants. Its lowest two layers are held, as is the underside's ending of H. The top's reconstruction and cover were chosen, and weren't tested against others. For this record DFT relaxed all but the 48 held atoms of the slab's 128 (C₉₆H₃₁F), in a periodic cell of 10.06 by 10.06 Å at 120° (0.88 nm²) that is 20 Å high. Any DFT that went into making the slab beforehand, as for its lattice constants, was done in our DFT code, another plane-wave PAW code.", "dft": "Plane-wave PAW DFT in VASP 6.6.1, with a cutoff of 500 eV, a 2×2 mesh of k-points shifted from Γ by 0.5 and 0.5 of a step, Gaussian smearing of 0.02 eV and a dipole correction. Each gas is one molecule in a box, at the same cutoff. The PAW datasets are VASP's C_GW_new, F_GW_new and H_GW, whose projectors are applied in real space on slabs. Structures were converged on r²SCAN+rVV10's own forces, to 0.03 eV/Å unless a doubt says otherwise, by our optimiser, in which a learned potential only chooses the next point. Each energy is then a single point from a fresh start, with its total moment held at a whole number. Where a closed shell on a slab had orbitals that polarise easily, or a narrow gap, a start with opposed moments was tried too, and a triplet if that won, if the gap was narrow or, in r²SCAN+rVV10, if one atom had filled and empty levels close together. A molecule with a small gap was tried at other total moments. Other methods began from r²SCAN+rVV10's moments, and on a slab kept an open shell's total. The lowest state is given, and that search can miss a lower one. The values in HSE06-D3(BJ), rev-vdW-DF2 and RPBE are such single points on r²SCAN+rVV10's structures, and not those methods' own minima or saddles. RPBE has no dispersion term, so can put a state that dispersion binds, as it does a large adsorbed molecule, far too high. Short launches in RPBE start each run, seed its spins, and print the charges of r²SCAN+rVV10's orbitals, which they then hold still. Their energies and forces, of which VASP can warn, aren't used.", "search": "Paths were searched with the potential PET-MAD (PET-MAD-S 1.6, learned from r²SCAN without spin), with D3(BJ) added. From 1 choice of reacting atoms it relaxed 283 poses with the bonds half made, tried to climb from 1 of them to saddles, and drove the bonds from 30 other starts, and found 21 paths, repeats included. 3 of the lowest paths were then tried in DFT. A path, or another reaction altogether, may exist.", "zero_point_terms": "They are harmonic, from the vibrations of 9 atoms at and around the reacting bonds, with all the others held. Each is for r²SCAN+rVV10's own states, and needn't suit a method whose value is between others. DFT's are from central differences of 0.03 Å, which soften the turning of an X–H, so that a free H₂'s or HF's reads up to about 200i cm⁻¹. "}, "known_errors": ["This sort of step missed our check against measurements. Against 6 measured barriers to the desorption of H₂ from Si, Ge and diamond, and of HCl and HBr from Ge, with zero-point terms added and the lowest of our mechanisms for each, r²SCAN+rVV10 was off by 0.33 eV on average (15% of their mean size), and too high in 4. On the same structures the error was 0.34 eV (15%) in HSE06-D3(BJ), 0.43 eV (19%) in rev-vdW-DF2, 0.49 eV (21%) in RPBE. Of 8 differences over 0.3 eV between those cases, r²SCAN+rVV10 had the right sign in 8, and was off by 0.63 eV (39%) on average. Most of the references rest on desorption peaks with an assumed prefactor, and are uncertain by about 15%. The largest misses, on diamond, are each for one mechanism. These checks, and any counts of repeated searches, are from calculations in our DFT code, another code. On our DFT code's structures for 81 cases, VASP's barriers and energies differed from that code's by a mean 0.016 eV in r²SCAN+rVV10 (1.4% of their mean size), by 0.009 eV or less in HSE06-D3(BJ) and RPBE (under 1%), and by 0.031 eV in rev-vdW-DF2 (3%). In the 38 quickest of 64 cases that were repeated whole, r²SCAN+rVV10's values differed by a median 0.013 eV (1%). But three of those searches ended with another path or site, and had values up to fourfold, or 1.5 eV, apart.", "In 94 random steps of this kind, a second search with two to four times the tries found a path more than 0.1 eV lower, or one with no barrier, in 6, where barriers averaged 1.0 eV. Six slower ones hadn't ended, and neither search can find a mechanism that wasn't among its routes.", "In our DFT code, a finer k-mesh moved barriers and reaction energies by under 0.01 eV on average (under 1%), and by 0.17 eV at most.", "Energies are electronic ones, extrapolated to no smearing, with no zero-point, thermal or entropy terms and no spin–orbit coupling. They hold for this slab and coverage, and the slab's size wasn't varied for this case."], "doubts": ["Some of these results are doubtful; see the notes after them."], "reacting_bonds": {"where_the_product's_search_began": "the two groups join and leave", "bonds_to_form": ["F127–H128"], "bonds_to_break": ["C1–H128"], "bonds_free_to_break_or_stay": ["C6–F127"]}, "outcome": "No path for this step was found, so the barrier is unknown. One search ended thus: “The path has a hump, beyond which no minimum was found.” The product is the lowest that a separate search with the potential found, relaxed by DFT.", "values": [{"quantity": "barrier", "definition": "No path was found.", "eV": null}, {"quantity": "reaction energy", "definition": "The energy of the products apart less that of the surface before the step. It's negative where the step releases energy. The surface after is the lowest of 2 relaxed forms.", "eV": {"r²SCAN+rVV10": 3.5, "HSE06-D3(BJ)": 3.56, "rev-vdW-DF2": 3.64, "RPBE": 3.02}, "agreement": "The slab's 3 methods with dispersion agree on the sign, and span 0.14 eV, or 4% of r²SCAN+rVV10's value. RPBE, without dispersion, has the same sign as r²SCAN+rVV10.", "zero_point_term_to_add_eV": {"r²SCAN+rVV10": -0.19}}], "notes": ["HSE06-D3(BJ)'s exact exchange is on VASP's coarser grid (PRECFOCK = Fast). "], "states": {"about": "All of these are r²SCAN+rVV10's, unless a key names another method. An atom's number is its place in the cell, and a bonded neighbour is any atom within about 1.3 times the sum of the covalent radii, which at a saddle can be a mere contact. Energies count from the surface before the step, with any arriving gas far away. Stiff vibrations are the harmonic ones above 1300 cm⁻¹, of the atoms around the reacting bonds alone. An atom's moment is that within its Voronoi cell. A slab's gap and edges are those of the whole thin slab at its k-points, surface states and underside included, so they aren't the material's own. Those points omit Γ, so they can overstate even the slab's gap, and serve only to compare states. Where a molecule has no bound empty level, its LUMO is a state of its box. The dipole is the whole cell's, and is positive where its positive end is on top. Bader's charges are from VASP's smooth valence density, in basins that critic2 found, and in tests lay up to 0.23 e from those of our DFT code (about 6% of Si's, and 10% of H's). ", "in_order": [{"state": "the surface before the step", "is": "a minimum", "energy_eV": 0.0, "lengths_Å": {"F127–H128": 2.54, "C1–H128": 1.1, "C6–F127": 1.43}, "stiff_vibrations_per_cm": [1315, 1325, 2962], "bonded_neighbours_Å": {"C1": "H128 1.10, C17 1.53, C29 1.53, C18 1.53", "C6": "F127 1.43, C23 1.53, C22 1.53, C18 1.53", "F127": "C6 1.43", "H128": "C1 1.10"}, "bader_charges_e": {"C1": 0.01, "C6": 0.48, "F127": -0.67, "H128": 0.0}, "gap_eV": {"r²SCAN+rVV10": 3.41, "HSE06-D3(BJ)": 3.78}, "band_edges_from_the_vacuum_eV": {"r²SCAN+rVV10": {"highest_filled": -4.31, "lowest_empty": -0.9}, "HSE06-D3(BJ)": {"highest_filled": -4.77, "lowest_empty": -0.98}}, "dipole_e_Å": -0.22}, {"state": "the surface after the step", "is": "a minimum", "bonded_neighbours_Å": {"C1": "C17 1.50, C29 1.50, C18 1.50", "C6": "C22 1.50, C23 1.50, C18 1.50"}, "bader_charges_e": {"C1": -0.08, "C6": -0.08}, "moments_muB": {"cell": 2.0, "C1": 0.74, "C6": 0.74}, "gap_eV": {"r²SCAN+rVV10": 2.1, "HSE06-D3(BJ)": 2.77}, "band_edges_from_the_vacuum_eV": {"r²SCAN+rVV10": {"highest_filled": -3.99, "lowest_empty": -1.89}, "HSE06-D3(BJ)": {"highest_filled": -4.34, "lowest_empty": -1.58}}, "dipole_e_Å": -0.19}, {"state": "the leaving gas", "is": "a molecule of HF", "lengths_Å": {"F127–H128": 0.92}, "stiff_vibrations_per_cm": [4051], "bonded_neighbours_Å": {"F127": "H128 0.92", "H128": "F127 0.92"}, "bader_charges_e": {"F127": -0.76, "H128": 0.76}, "homo_lumo_gap_eV": {"r²SCAN+rVV10": 9.72, "HSE06-D3(BJ)": 10.72}}]}, "structures": {"about": "Positions in Å of the reacting groups and the atoms that hold them, with the vacuum along +z. The slab is periodic in its plane, so two bonded atoms may be printed a cell apart. The minima and saddles are r²SCAN+rVV10's.", "the surface before the step": "C1 1.25 0.73 11.69; C6 2.52 2.90 11.66; C17 0.00 1.45 11.20; C18 2.52 1.45 11.20; C22 1.25 3.63 11.20; C23 3.78 3.63 11.20; C29 1.26 -0.73 11.20; F127 2.52 2.90 13.09; H128 1.25 0.72 12.79", "the surface after the step": "C1 1.26 0.72 11.59; C6 2.52 2.91 11.59; C17 0.00 1.45 11.21; C18 2.51 1.45 11.23; C22 1.26 3.63 11.21; C23 3.77 3.63 11.21; C29 1.26 -0.72 11.21"}, "notes_on_the_results": {"doubts": ["The single point of the surface after the step has a force of 0.12 eV/Å, where the run that made its structure had 0.03."]}, "run_times": ["relaxations with the learned potential PET-MAD and D3(BJ) (128 atoms): 41 s on 8 vCPUs (AMD EPYC).", "search for the step's paths with the learned potential PET-MAD and D3(BJ), 2 runs (128 atoms): 1,625 to 4,294 s each on 16 vCPUs (AMD EPYC).", "r²SCAN+rVV10 relaxation in VASP, with the learned potential PET-MAD choosing the steps, 5 runs (126 to 128 atoms): 328 to 1,018 s each on 32 vCPUs (AMD EPYC, Intel Xeon).", "r²SCAN+rVV10 single point in VASP, after a rough start in RPBE, 6 runs (126 to 128 atoms): 310 to 3,022 s each on 32 vCPUs (AMD EPYC).", "r²SCAN+rVV10 search for saddles and their ends in VASP, with the learned potential PET-MAD choosing the steps, 2 runs (128 atoms): 24,029 to 24,455 s each on 32 vCPUs (AMD EPYC).", "search for the lowest product with the learned potential PET-MAD and D3(BJ) (128 atoms): 169 s on 16 vCPUs (Intel Xeon).", "r²SCAN+rVV10 relaxation of a molecule in VASP, with the learned potential PET-MAD choosing the steps (2 atoms): 80 s on 8 vCPUs (AMD EPYC).", "r²SCAN+rVV10 single point of a molecule in VASP, after a rough start in RPBE (2 atoms): 102 s on 8 vCPUs (AMD EPYC).", "rev-vdW-DF2 single point of a molecule in VASP, after a rough start in RPBE (2 atoms): 42 s on 8 vCPUs (AMD EPYC).", "RPBE single point of a molecule in VASP, after a rough start in RPBE (2 atoms): 17 s on 8 vCPUs (AMD EPYC).", "HSE06-D3(BJ) single point of a molecule in VASP, after a rough start in RPBE (2 atoms): 26 s on 8 vCPUs (AMD EPYC).", "rev-vdW-DF2 single point in VASP, after a rough start in RPBE, 2 runs (126 to 128 atoms): 317 to 333 s each on 16 vCPUs (AMD EPYC, Intel Xeon).", "RPBE single point in VASP, after a rough start in RPBE, 2 runs (126 to 128 atoms): 278 to 360 s each on 16 vCPUs (AMD EPYC).", "HSE06-D3(BJ) single point in VASP, after a rough start in RPBE, 2 runs (126 to 128 atoms): 1,216 to 1,489 s each on 32 vCPUs (Intel Xeon).", "r²SCAN+rVV10 force constants by finite differences in VASP, 2 runs (126 to 128 atoms): 5,168 to 6,078 s each on 32 vCPUs (AMD EPYC).", "r²SCAN+rVV10 force constants by finite differences in VASP (2 atoms): 500 s on 8 vCPUs (AMD EPYC)."]}